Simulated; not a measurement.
{"formula": "Gd3Si2O6Cl5", "space_group": "C2/m", "property": "effective masses", "method": {"name": "r²SCAN without spin–orbit coupling or phonons, as the bare bands' conductivity masses, averaged over each edge's carriers at 300 K", "program": "The DFT code and BoltzTraP2 26.3.1"}, "notes": ["A carrier's mass is the harmonic mean over directions.", "The distance to the next band is the least at one k-point, among the states within 0.1 eV of the edge.", "Spin–orbit coupling on its heavy atoms can change the masses markedly.", "The moments are held in their order, which a real crystal may have lost at 300 K. Another order, even of nearly the same energy, can halve or double a heavy mass.", "Values are capped at 50 mₑ. A heavier mass is only rough, and the interpolation's noise can make it far too light.", "Coordinates of k are in the reciprocal axes of the conventional cell.", "The remaining notes are on the crystal's structure and ground state.", "The gap in r²SCAN is typically 20 to 30% too narrow, by our tests.", "r²SCAN can choose the wrong magnetic order, or give one to a crystal that really has none."], "caution": "Some of these results are doubtful; see the notes after them.", "structure": {"cell": {"a": 10.616, "b": 10.496, "c": 11.79, "beta": 103.16}, "sites": [["Gd", "4e", 0.25, 0.25, 0], ["Gd", "8j", 0.1667, 0.2484, 0.669], ["Si", "8j", 0.0361, 0.1447, 0.1429], ["O", "4g", 0, 0.1434, 0], ["O", "4i", 0.0473, 0, 0.1905], ["O", "8j", 0.0865, 0.2173, 0.8281], ["O", "8j", 0.1738, 0.2163, 0.1719], ["Cl", "4i", 0.2268, 0, 0.6678], ["Cl", "4i", 0.3142, 0, 0.0034], ["Cl", "4i", 0.3799, 0, 0.3576], ["Cl", "8j", 0.1058, 0.2159, 0.4202]], "relaxed_in": "r²SCAN", "starting_structure": "a calculated one from the Materials Project"}, "values": {"electron_mass_mₑ": "over 50", "electron_masses_by_direction_mₑ": {"along b": "over 50", "along a": "over 50", "normal to the ab plane": "over 50"}, "electron_density_of_states_mass_mₑ": 25, "effective_density_of_conduction_states_at_300_K_per_cm3": 3.2e+21, "conduction_bottom_at": "zone-boundary point k = (0.5, 0.5, 0)", "distance_to_the_next_conduction_band_of_its_spin_eV": 0.01, "hole_mass_mₑ": 5.8, "hole_masses_by_direction_mₑ": {"along b": 4.0, "at 5° from c": 4.8, "at 5° from the normal to the bc plane": 17}, "hole_density_of_states_mass_mₑ": 6.0, "effective_density_of_valence_states_at_300_K_per_cm3": 3.7e+20, "valence_top_at": "Γ", "distance_to_the_next_valence_band_of_its_spin_eV": 0.0}, "ground_state": {"method": "r²SCAN", "program": "dft", "energy_above_hull_meV_per_atom": 2, "magnetic_order": "antiferromagnetic", "kind_of_order_is_decided_in_this_method": false}, "notes_on_the_results": {"notes": ["Electrons, whose edge lies at the zone-boundary point k = (0.5, 0.5, 0): 120 mₑ along b, 500 along a and over 100000 normal to the ab plane, with a harmonic mean of 290. Their density-of-states mass, with all bands and valleys, is 25.1 mₑ. At the edge's own wavevector, the next band of its spin lies 0.02 eV higher. Among the states within 0.1 eV of the edge, that vertical distance falls to about 0.01 eV.", "HSE06 puts the conduction bottom at zone-boundary point k = (1, 0, −0.5), so the electrons' masses may differ from these.", "The conduction bottom is probably gadolinium's empty 4f level, as it chiefly was in 161 of the 162 similar crystals with such heavy electrons whose edges we analysed. The electrons' masses then depend strongly on where that level falls, and in one repeat a second code's was nearly three times as heavy.", "The remaining notes are on the crystal's structure and ground state.", "The magnetic order is undecided, since the lowest states are too close to rank with confidence."], "on_the_method": {"known_error": "We have no test on magnets or on bands as narrow as its electrons' and holes', whose masses depend strongly on the functional, and whose real carriers often hop as small polarons."}}, "run_times": {"this_property": ["r²SCAN single point with band energies, 7 runs (32 atoms, 72 k-points, spin-polarised): from 67 s (bands at 50 k-points) to 2.5 min (bands at 160 k-points) on 16 vCPUs (AMD EPYC), summing to 15 min.", "BoltzTraP2, band interpolation and Boltzmann transport (32 atoms, 64 bands, 309 irreducible k-points): 14 s on 4 vCPUs (AMD EPYC).", "Together these used 4.1 vCPU-hours."]}}